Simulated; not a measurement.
{"formula": "LaMnSi2", "space_group": "P2_1/m", "property": "altermagnetism and spin splitting", "method": {"name": "r²SCAN", "program": "dft", "known_error": "Its classing of a given order agreed with a second analysis for all 137 antiferromagnets in our tests, so it is as sure as the calculated order and structure."}, "notes": ["The remaining notes are on the crystal's structure and ground state.", "r²SCAN can give a metal moments that are too large, or that the real one lacks, and can choose the wrong order."], "caution": "The crystal's structure or ground state is in some doubt; see the notes after the results.", "values": {"is_altermagnet": false, "largest_spin_moment_within_a_sphere_μB": 3.16}, "measured": ["Measured on LaMnSi2 (Cmcm): ordered moment 2.07 μB (for Mn, give or take 0.19, at 2 K, by neutron diffraction, on a powder).", "Measured on LaMnSi2 (Cmcm): ordered moment 2.07 μB (for Mn, 2 K, neutron powder diffraction)."], "structure": {"cell": {"a": 4.648, "b": 3.965, "c": 8.611, "beta": 99.98}, "sites": [["La", "2e", 0.0644, 0.25, 0.1954], ["Mn", "2e", 0.393, 0.25, 0.6106], ["Si", "2e", 0.4701, 0.25, 0.9151], ["Si", "2e", 0.8584, 0.25, 0.5269]], "relaxed_in": "r²SCAN", "starting_structure": "a calculated one from the Alexandria database"}, "ground_state": {"method": "r²SCAN", "program": "dft", "energy_above_hull_meV_per_atom": 22, "magnetic_order": "antiferromagnetic"}, "notes_on_the_results": {"notes": ["In the calculated order, spins are parallel out to 3.97 Å, and opposed in all of the Mn–Mn pairs at 4.30 Å and in all at 4.65 Å. The real crystal's pattern can be another.", "It isn't an altermagnet, since a translation takes one spin's atoms to the other's, which makes the two spins' bands the same at every k-point. None of the orders that were searched is one.", "The remaining notes are on the crystal's structure and ground state.", "Another structure of this formula, a measured one (COD 1518117) in space group Cmcm, lies 21 meV per atom below the crystal."]}}